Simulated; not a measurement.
{"series": "Core levels after adsorption of Ti(OMe)4 on α-Al₂O₃(0001)", "what_changes": "how the surface is ended", "about": "These values are gathered from the members' own records, and the series may have further members that aren't given here. A pair of members is compared in the methods that have both. The methods disagree on it if two put it in opposite orders, each by more than any stated margin, and it's otherwise too close to tell if one is within that margin. Signs are counted likewise. A percentage is null where the mean size is within the margin. Agreement between methods doesn't show that they're right.", "quantities": [{"quantity": "Ti 2p3/2 binding energy from the clean face's vacuum level, in eV", "methods_and_checks": ["Plane-wave PAW DFT in VASP 6.6.1, as the difference of total energies with and without a core hole, corrected on a surface for the hole's periodic images. Each functional takes the same structure, which r²SCAN+rVV10 in our DFT code relaxed, mostly from a learned potential's proposal. Each element's binding energies are tied to one measured line, so the functionals' agreement on their size shows little, and it's their changes between members that test them. The runs have a frozen core, and on our test molecules r²SCAN's 2p shifts of Al, Si, P and S were on average 6 to 7% larger than all-electron PySCF's, by up to 0.6 eV, and some metals' were off by as large a share or more. A small shift whose initial- and final-state parts nearly cancel can be off by a larger one. A member with unlike atoms of an element gives the sort that its note names. Unless the quantity names an element, that atom can be of another element from one member to the next, as the one that binds comes first. Outside metals each face has its own zero, its vacuum level, so a change of binding energy between faces includes that of their potentials, and spectra wouldn't show it as it stands. Members can differ in their site and coverage, and their own records have the known errors."], "members": [{"member": "bare α-Al₂O₃(0001)", "note": "2p3/2 of Ti in Ti(OMe)4, bonded to 4 O, and to 3 O of the surface; its own record has a doubt; its sort is unchecked against measurements. Its energy was slow to settle, probably as electrons drifted into a level that the hole pulls down, so every functional's value may include some or all of that transfer. Its values, but for PBEsol's, are from a second start, which stops sooner, with less transfer of electrons, and where a transfer is real the first may be the better.", "HSE06": 463.8, "PBEsol": 463.05}, {"member": "hydroxylated α-Al₂O₃(0001), with 15.3 bridging OH per nm²", "note": "2p3/2 of Ti in Ti(OMe)4, bonded to 4 O, and to O of the surface; its own record has a doubt; its sort is unchecked against measurements. Its energy was slow to settle, probably as electrons drifted into a level that the hole pulls down, so every functional's value may include some or all of that transfer. Its values, but for PBEsol's, are from a second start, which stops sooner, with less transfer of electrons, and where a transfer is real the first may be the better.", "HSE06": 462.33, "PBEsol": 461.69}]}, {"quantity": "shift from free Ti(OMe)4's Ti bonded to 4 O, in eV", "methods_and_checks": ["Plane-wave PAW DFT in VASP 6.6.1, as the difference of total energies with and without a core hole, corrected on a surface for the hole's periodic images. Each functional takes the same structure, which r²SCAN+rVV10 in our DFT code relaxed, mostly from a learned potential's proposal. Each element's binding energies are tied to one measured line, so the functionals' agreement on their size shows little, and it's their changes between members that test them. The runs have a frozen core, and on our test molecules r²SCAN's 2p shifts of Al, Si, P and S were on average 6 to 7% larger than all-electron PySCF's, by up to 0.6 eV, and some metals' were off by as large a share or more. A small shift whose initial- and final-state parts nearly cancel can be off by a larger one. A member with unlike atoms of an element gives the sort that its note names. Unless the quantity names an element, that atom can be of another element from one member to the next, as the one that binds comes first. Outside metals each face has its own zero, its vacuum level, so a change of binding energy between faces includes that of their potentials, and spectra wouldn't show it as it stands. Members can differ in their site and coverage, and their own records have the known errors."], "members": [{"member": "bare α-Al₂O₃(0001)", "note": "2p3/2 of Ti in Ti(OMe)4, bonded to 4 O, and to 3 O of the surface; counted from free Ti(OMe)4's Ti bonded to 4 O; its own record has a doubt; its sort is unchecked against measurements. Its energy was slow to settle, probably as electrons drifted into a level that the hole pulls down, so every functional's value may include some or all of that transfer. Its values, but for PBEsol's, are from a second start, which stops sooner, with less transfer of electrons, and where a transfer is real the first may be the better.", "HSE06": 0.97, "PBEsol": 0.74}, {"member": "hydroxylated α-Al₂O₃(0001), with 15.3 bridging OH per nm²", "note": "2p3/2 of Ti in Ti(OMe)4, bonded to 4 O, and to O of the surface; counted from free Ti(OMe)4's Ti bonded to 4 O; its own record has a doubt; its sort is unchecked against measurements. Its energy was slow to settle, probably as electrons drifted into a level that the hole pulls down, so every functional's value may include some or all of that transfer. Its values, but for PBEsol's, are from a second start, which stops sooner, with less transfer of electrons, and where a transfer is real the first may be the better.", "HSE06": -0.5, "PBEsol": -0.63}]}, {"quantity": "O 1s binding energy from the clean face's vacuum level, in eV", "methods_and_checks": ["Plane-wave PAW DFT in VASP 6.6.1, as the difference of total energies with and without a core hole, corrected on a surface for the hole's periodic images. Each functional takes the same structure, which r²SCAN+rVV10 in our DFT code relaxed, mostly from a learned potential's proposal. Each element's binding energies are tied to one measured line, so the functionals' agreement on their size shows little, and it's their changes between members that test them. The runs have a frozen core, and on our test molecules r²SCAN's 2p shifts of Al, Si, P and S were on average 6 to 7% larger than all-electron PySCF's, by up to 0.6 eV, and some metals' were off by as large a share or more. A small shift whose initial- and final-state parts nearly cancel can be off by a larger one. A member with unlike atoms of an element gives the sort that its note names. Unless the quantity names an element, that atom can be of another element from one member to the next, as the one that binds comes first. Outside metals each face has its own zero, its vacuum level, so a change of binding energy between faces includes that of their potentials, and spectra wouldn't show it as it stands. Members can differ in their site and coverage, and their own records have the known errors."], "members": [{"member": "bare α-Al₂O₃(0001)", "note": "1s of O in Ti(OMe)4, bonded to C and Ti, and to Al of the surface; its sort is unchecked against measurements", "r²SCAN": 537.48, "HSE06": 537.49, "PBEsol": 537.58}, {"member": "hydroxylated α-Al₂O₃(0001), with 15.3 bridging OH per nm²", "note": "1s of O in Ti(OMe)4, bonded to C and Ti; its sort is unchecked against measurements", "r²SCAN": 536.07, "HSE06": 536.06, "PBEsol": 536.17}], "agreement": {"margin": 0.1, "all methods": {"on_each_member's_sign": {"agree": 2, "disagree": 0}, "on_each_pair's_order": {"agree": 1, "disagree": 0}}, "HSE06 against r²SCAN": {"on_each_member's_sign": {"agree": 2, "disagree": 0}, "on_each_pair's_order": {"agree": 1, "disagree": 0}, "mean_difference": 0.0, "mean_absolute_difference_as_percent_of_the_mean_size": 0.0, "mean_absolute_difference_in_changes_between_members_as_percent_of_their_mean_size": 1.4}, "PBEsol against r²SCAN": {"on_each_member's_sign": {"agree": 2, "disagree": 0}, "on_each_pair's_order": {"agree": 1, "disagree": 0}, "mean_difference": 0.1, "mean_absolute_difference_as_percent_of_the_mean_size": 0.0, "mean_absolute_difference_in_changes_between_members_as_percent_of_their_mean_size": 0.0}}}, {"quantity": "shift from free Ti(OMe)4's O bonded to C and Ti, in eV", "methods_and_checks": ["Plane-wave PAW DFT in VASP 6.6.1, as the difference of total energies with and without a core hole, corrected on a surface for the hole's periodic images. Each functional takes the same structure, which r²SCAN+rVV10 in our DFT code relaxed, mostly from a learned potential's proposal. Each element's binding energies are tied to one measured line, so the functionals' agreement on their size shows little, and it's their changes between members that test them. The runs have a frozen core, and on our test molecules r²SCAN's 2p shifts of Al, Si, P and S were on average 6 to 7% larger than all-electron PySCF's, by up to 0.6 eV, and some metals' were off by as large a share or more. A small shift whose initial- and final-state parts nearly cancel can be off by a larger one. A member with unlike atoms of an element gives the sort that its note names. Unless the quantity names an element, that atom can be of another element from one member to the next, as the one that binds comes first. Outside metals each face has its own zero, its vacuum level, so a change of binding energy between faces includes that of their potentials, and spectra wouldn't show it as it stands. Members can differ in their site and coverage, and their own records have the known errors."], "members": [{"member": "bare α-Al₂O₃(0001)", "note": "1s of O in Ti(OMe)4, bonded to C and Ti, and to Al of the surface; counted from free Ti(OMe)4's O bonded to C and Ti; its sort is unchecked against measurements", "r²SCAN": 0.58, "HSE06": 0.58, "PBEsol": 0.58}, {"member": "hydroxylated α-Al₂O₃(0001), with 15.3 bridging OH per nm²", "note": "1s of O in Ti(OMe)4, bonded to C and Ti; counted from free Ti(OMe)4's O bonded to C and Ti; its sort is unchecked against measurements", "r²SCAN": -0.83, "HSE06": -0.86, "PBEsol": -0.82}], "agreement": {"margin": 0.1, "all methods": {"on_each_member's_sign": {"agree": 2, "disagree": 0}, "on_each_pair's_order": {"agree": 1, "disagree": 0}}, "HSE06 against r²SCAN": {"on_each_member's_sign": {"agree": 2, "disagree": 0}, "on_each_pair's_order": {"agree": 1, "disagree": 0}, "mean_difference": -0.015, "mean_absolute_difference_as_percent_of_the_mean_size": 2.1, "mean_absolute_difference_in_changes_between_members_as_percent_of_their_mean_size": 2.1}, "PBEsol against r²SCAN": {"on_each_member's_sign": {"agree": 2, "disagree": 0}, "on_each_pair's_order": {"agree": 1, "disagree": 0}, "mean_difference": 0.005, "mean_absolute_difference_as_percent_of_the_mean_size": 0.7, "mean_absolute_difference_in_changes_between_members_as_percent_of_their_mean_size": 0.7}}}, {"quantity": "C 1s binding energy from the clean face's vacuum level, in eV", "methods_and_checks": ["Plane-wave PAW DFT in VASP 6.6.1, as the difference of total energies with and without a core hole, corrected on a surface for the hole's periodic images. Each functional takes the same structure, which r²SCAN+rVV10 in our DFT code relaxed, mostly from a learned potential's proposal. Each element's binding energies are tied to one measured line, so the functionals' agreement on their size shows little, and it's their changes between members that test them. The runs have a frozen core, and on our test molecules r²SCAN's 2p shifts of Al, Si, P and S were on average 6 to 7% larger than all-electron PySCF's, by up to 0.6 eV, and some metals' were off by as large a share or more. A small shift whose initial- and final-state parts nearly cancel can be off by a larger one. A member with unlike atoms of an element gives the sort that its note names. Unless the quantity names an element, that atom can be of another element from one member to the next, as the one that binds comes first. Outside metals each face has its own zero, its vacuum level, so a change of binding energy between faces includes that of their potentials, and spectra wouldn't show it as it stands. Members can differ in their site and coverage, and their own records have the known errors."], "members": [{"member": "bare α-Al₂O₃(0001)", "note": "1s of C in Ti(OMe)4, bonded to 3 H and O; its sort is unchecked against measurements", "r²SCAN": 291.74, "HSE06": 291.77, "PBEsol": 291.66}, {"member": "hydroxylated α-Al₂O₃(0001), with 15.3 bridging OH per nm²", "note": "1s of C in Ti(OMe)4, bonded to 3 H and O; its sort is unchecked against measurements", "r²SCAN": 291.05, "HSE06": 291.07, "PBEsol": 290.97}], "agreement": {"margin": 0.1, "all methods": {"on_each_member's_sign": {"agree": 2, "disagree": 0}, "on_each_pair's_order": {"agree": 1, "disagree": 0}}, "HSE06 against r²SCAN": {"on_each_member's_sign": {"agree": 2, "disagree": 0}, "on_each_pair's_order": {"agree": 1, "disagree": 0}, "mean_difference": 0.025, "mean_absolute_difference_as_percent_of_the_mean_size": 0.0, "mean_absolute_difference_in_changes_between_members_as_percent_of_their_mean_size": 1.4}, "PBEsol against r²SCAN": {"on_each_member's_sign": {"agree": 2, "disagree": 0}, "on_each_pair's_order": {"agree": 1, "disagree": 0}, "mean_difference": -0.08, "mean_absolute_difference_as_percent_of_the_mean_size": 0.0, "mean_absolute_difference_in_changes_between_members_as_percent_of_their_mean_size": 0.0}}}, {"quantity": "shift from free Ti(OMe)4's C bonded to 3 H and O, in eV", "methods_and_checks": ["Plane-wave PAW DFT in VASP 6.6.1, as the difference of total energies with and without a core hole, corrected on a surface for the hole's periodic images. Each functional takes the same structure, which r²SCAN+rVV10 in our DFT code relaxed, mostly from a learned potential's proposal. Each element's binding energies are tied to one measured line, so the functionals' agreement on their size shows little, and it's their changes between members that test them. The runs have a frozen core, and on our test molecules r²SCAN's 2p shifts of Al, Si, P and S were on average 6 to 7% larger than all-electron PySCF's, by up to 0.6 eV, and some metals' were off by as large a share or more. A small shift whose initial- and final-state parts nearly cancel can be off by a larger one. A member with unlike atoms of an element gives the sort that its note names. Unless the quantity names an element, that atom can be of another element from one member to the next, as the one that binds comes first. Outside metals each face has its own zero, its vacuum level, so a change of binding energy between faces includes that of their potentials, and spectra wouldn't show it as it stands. Members can differ in their site and coverage, and their own records have the known errors."], "members": [{"member": "bare α-Al₂O₃(0001)", "note": "1s of C in Ti(OMe)4, bonded to 3 H and O; counted from free Ti(OMe)4's C bonded to 3 H and O; its sort is unchecked against measurements", "r²SCAN": -0.21, "HSE06": -0.22, "PBEsol": -0.23}, {"member": "hydroxylated α-Al₂O₃(0001), with 15.3 bridging OH per nm²", "note": "1s of C in Ti(OMe)4, bonded to 3 H and O; counted from free Ti(OMe)4's C bonded to 3 H and O; its sort is unchecked against measurements", "r²SCAN": -0.9, "HSE06": -0.92, "PBEsol": -0.92}], "agreement": {"margin": 0.1, "all methods": {"on_each_member's_sign": {"agree": 2, "disagree": 0}, "on_each_pair's_order": {"agree": 1, "disagree": 0}}, "HSE06 against r²SCAN": {"on_each_member's_sign": {"agree": 2, "disagree": 0}, "on_each_pair's_order": {"agree": 1, "disagree": 0}, "mean_difference": -0.015, "mean_absolute_difference_as_percent_of_the_mean_size": 2.7, "mean_absolute_difference_in_changes_between_members_as_percent_of_their_mean_size": 1.4}, "PBEsol against r²SCAN": {"on_each_member's_sign": {"agree": 2, "disagree": 0}, "on_each_pair's_order": {"agree": 1, "disagree": 0}, "mean_difference": -0.02, "mean_absolute_difference_as_percent_of_the_mean_size": 3.6, "mean_absolute_difference_in_changes_between_members_as_percent_of_their_mean_size": 0.0}}}, {"quantity": "shift from the substrate's own line, of a surface atom that the species has changed, in eV", "methods_and_checks": ["Plane-wave PAW DFT in VASP 6.6.1, as the difference of total energies with and without a core hole, corrected on a surface for the hole's periodic images. Each functional takes the same structure, which r²SCAN+rVV10 in our DFT code relaxed, mostly from a learned potential's proposal. Each element's binding energies are tied to one measured line, so the functionals' agreement on their size shows little, and it's their changes between members that test them. The runs have a frozen core, and on our test molecules r²SCAN's 2p shifts of Al, Si, P and S were on average 6 to 7% larger than all-electron PySCF's, by up to 0.6 eV, and some metals' were off by as large a share or more. A small shift whose initial- and final-state parts nearly cancel can be off by a larger one. A member with unlike atoms of an element gives the sort that its note names. Unless the quantity names an element, that atom can be of another element from one member to the next, as the one that binds comes first. Outside metals each face has its own zero, its vacuum level, so a change of binding energy between faces includes that of their potentials, and spectra wouldn't show it as it stands. Members can differ in their site and coverage, and their own records have the known errors."], "members": [{"member": "bare α-Al₂O₃(0001)", "note": "1s of surface O bonded to 3 Al, and to Ti of the species; its sort is unchecked against measurements", "r²SCAN": 0.5, "HSE06": 0.58, "PBEsol": 0.49}, {"member": "hydroxylated α-Al₂O₃(0001), with 15.3 bridging OH per nm²", "note": "1s of surface O bonded to H and 2 Al, and to Ti of the species; its sort is unchecked against measurements", "r²SCAN": 1.64, "HSE06": 1.7, "PBEsol": 1.49}], "agreement": {"margin": 0.1, "all methods": {"on_each_member's_sign": {"agree": 2, "disagree": 0}, "on_each_pair's_order": {"agree": 1, "disagree": 0}}, "HSE06 against r²SCAN": {"on_each_member's_sign": {"agree": 2, "disagree": 0}, "on_each_pair's_order": {"agree": 1, "disagree": 0}, "mean_difference": 0.07, "mean_absolute_difference_as_percent_of_the_mean_size": 6.5, "mean_absolute_difference_in_changes_between_members_as_percent_of_their_mean_size": 1.8}, "PBEsol against r²SCAN": {"on_each_member's_sign": {"agree": 2, "disagree": 0}, "on_each_pair's_order": {"agree": 1, "disagree": 0}, "mean_difference": -0.08, "mean_absolute_difference_as_percent_of_the_mean_size": 7.5, "mean_absolute_difference_in_changes_between_members_as_percent_of_their_mean_size": 12.3}}}]}